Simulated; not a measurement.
{"formula": "AgScSeS", "space_group": "R3m", "property": "effective masses", "method": {"name": "r²SCAN without spin–orbit coupling or phonons, as the bare bands' conductivity masses, averaged over each edge's carriers at 300 K", "program": "The DFT code and BoltzTraP2 26.3.1", "known_error": "In our tests against HSE06 with spin–orbit coupling, r²SCAN's mean masses were 8% off for the electrons of 12 semiconductors and 13% off for the holes of nine, which were mostly too light."}, "notes": ["A carrier's mass is the harmonic mean over directions.", "The distance to the next band is the least at one k-point, among the states within 0.1 eV of the edge.", "Spin–orbit coupling splits a degenerate valence top, and can make the holes' density-of-states mass lighter.", "Coordinates of k are in the reciprocal axes of the conventional cell.", "The remaining notes are on the crystal's structure and ground state.", "r²SCAN puts Cu's and Ag's filled d levels too high, so such a compound's gap is typically 0.6 to 1.1 eV too narrow, and can close."], "values": {"electron_mass_mₑ": 0.78, "electron_masses_by_direction_mₑ": {"in the ab plane": 0.68, "along c": 1.1}, "electron_density_of_states_mass_mₑ": 2.8, "effective_density_of_conduction_states_at_300_K_per_cm3": 1.2e+20, "conduction_bottom_at": "zone-boundary point k = (0, 0.5, 1)", "distance_to_the_next_conduction_band_eV": 1.32, "hole_mass_mₑ": 0.58, "hole_masses_by_direction_mₑ": {"in the ab plane": 0.49, "along c": 0.93}, "hole_density_of_states_mass_mₑ": 0.97, "effective_density_of_valence_states_at_300_K_per_cm3": 2.4e+19, "valence_top_at": "Γ", "distance_to_the_next_valence_band_eV": 0.0}, "structure": {"cell": {"a": 3.856, "c": 20.85}, "sites": [["Ag", "3a", 0, 0, 0], ["Sc", "3a", 0, 0, 0.1557], ["Se", "3a", 0, 0, 0.4111], ["S", "3a", 0, 0, 0.8835]], "relaxed_in": "r²SCAN", "starting_structure": "a calculated one, made by putting other elements into a structure from the Materials Project or the Crystallography Open Database and relaxing it with the learned potential PET-OMat"}, "ground_state": {"method": "r²SCAN", "program": "dft", "energy_above_hull_meV_per_atom": 16, "magnetic_order": "none"}, "notes_on_the_results": {"notes": ["Two bands meet at the valence top."]}, "run_times": {"this_property": ["r²SCAN single point with band energies, 6 runs (4 atoms, 108 k-points): from 6 s (bands at 66 k-points) to 16 s (bands at 320 k-points) on 4 vCPUs (AMD EPYC), summing to 68 s.", "BoltzTraP2, band interpolation and Boltzmann transport (4 atoms, 3 bands, 795 irreducible k-points): 36 s on 4 vCPUs (Intel Xeon).", "Together these used 6.9 vCPU-minutes."]}}